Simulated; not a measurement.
{"formula": "MnAuSb", "space_group": "F-43m", "property": "dilute substitutional solute", "of": {"solute": "Cu"}, "method": {"name": "r²SCAN supercell, relaxed in a fixed cell and corrected for its strain", "program": "dft", "known_error": "In pure non-magnetic metals, plain r²SCAN missed 22 measured heats of solution by 0.13 eV on average and up to 0.5, 32 changes of volume by 0.6 Å³ and up to 3.8, with transition metals' the worst, and 18 bindings with a vacancy by 0.07 eV and up to 0.2, and all three heats at saturation were 0.3 to 0.7 eV too high; no compound was checked; no magnet was checked in this functional."}, "notes": ["One atom of Cu took the place of one of Au or Mn or Sb in an antiferromagnetic supercell of 60 atoms that repeats every 12.0 Å, and the atoms were relaxed in the fixed cell. Each of three unlike sites was calculated.", "The values leave out spin–orbit coupling.", "The remaining notes are on the crystal's structure and ground state.", "r²SCAN can give a metal moments that are too large, or that the real one lacks, and can choose the wrong order.", "r²SCAN's large moments on Mn made several metals' volumes over 5% too large in our tests."], "caution": "Some of these results are doubtful; see the notes after them.", "values": {"heat_of_solution_from_its_element_eV": null, "heat_of_solution_at_saturation_eV": null, "change_of_volume_Å3_per_solute_atom": null}, "structure": {"cell": {"a": 6.415}, "sites": [["Mn", "4a", 0, 0, 0], ["Au", "4c", 0.25, 0.25, 0.25], ["Sb", "4b", 0.5, 0.5, 0.5]], "relaxed_in": "r²SCAN", "starting_structure": "a measured one from the Crystallography Open Database"}, "ground_state": {"method": "r²SCAN", "program": "dft", "energy_above_hull_meV_per_atom": 35, "magnetic_order": "antiferromagnetic"}, "notes_on_the_results": {"notes": ["With the Cu on Sb, a check fails. It seems to shift the Fermi level of so small a supercell, which can make its energy far too high. So the numbers below are only as calculated, and none counts as a value.", "Its heat of solution on Au is 0.00 eV, counted from fcc Cu (space group Fm-3m). By these energies the host lies above a mixture of other phases, and so can't grow in equilibrium. The conditions that those would set stand in for its growth, with a chemical potential, counted from the element at 0 K, of −0.23 eV for Au. The heat would be 0.06 eV on Mn and 0.98 eV on Sb. None of the compounds of Cu that were calculated would form first in that growth, so the heat at saturation is the same. With little or no cost even then, it may dissolve far beyond the dilute limit, or form a compound that isn't listed. The host lies 35 meV per atom above its competing phases of other formulas, and is taken as level with them for the chemical potentials, which is a convention: setting them by the host and some of those phases could move a heat by many times that much.", "With the Cu on Au, relaxing moves the nearest atoms: 4 Mn by 0.07 Å inwards; 4 Sb by 0.14 Å inwards. The Cu stays on the site, and as nearest neighbours has 4 Sb at 2.64 Å and 4 Mn at 2.70 Å. By the cell's stress and the host's bulk modulus, each atom of Cu would shrink the crystal by 9.7 Å³, or 44% of a mean atom's volume. For the fixed cell's strain, 0.01 eV has been taken off its energy there. The Cu has next to no moment.", "On Mn the Cu would change the volume by −1.2 Å³, ends 1.04 Å off the site, and has 3 Au at 2.66 Å and 3 Sb at 2.75 Å.", "No site between the atoms was calculated. Each cell was relaxed again after the Cu had been pushed 0.3 Å off its place, so that no symmetry could hold it. That lowered the cell's energy by 0.07 eV for the lone Cu on Mn, and the results above are for that form. A lower form may still have been missed. Zero-point motion and the entropy of vibrations are left out.", "The remaining notes are on the crystal's structure and ground state.", "In its magnetic order, a distortion strains the crystal by up to 0.9%, which is averaged out in the structure that is given."]}, "run_times": {"this_property": ["Choice of a supercell: 2 s on 16 vCPUs (AMD EPYC).", "r²SCAN single point, 15 runs (spin-polarised): from 78 s (12 atoms, 480 k-points) to 7.8 min (60 atoms, 96 k-points) on 16 vCPUs (AMD EPYC), summing to 48 min.", "r²SCAN relaxation in a fixed cell, 10 runs (60 atoms, 3×3×3 k-mesh, spin-polarised): from 2.0 min (4 steps) to 9.4 min (8 steps) on 16 vCPUs (AMD EPYC), summing to 48 min.", "Together these used 26 vCPU-hours.", "Its runs, timed or not, include those on the perfect crystal, but not any shared ones behind its elements' energies and its competing phases."]}}